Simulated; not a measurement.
{"material": "amorphous Ta₀.₆Hf₀.₄O₂.₃ on Si", "family": "amorphous insulators on silicon, germanium and other cubic channels", "design": {"channel": "Si", "host": "Ta", "guest": "Hf", "share": 0.4, "nitrogen": 0}, "what": "one cell of amorphous Ta₀.₆Hf₀.₄O₂.₃", "formula": "Hf12Ta18O69", "method": "Quenched from the melt with the learned potential PET-MAD, which also gave the vibrations, and relaxed with its cell in r²SCAN (our DFT code). The gap with vibrations is from one snapshot, so its difference from the gap at rest is noisy. A gap is at Γ. It passes over one filled level for every 20 anions, and up to as many empty ones that are spread over fewer than ten atoms. The optical permittivity is from r²SCAN in VASP.", "check_against_measurements": {"summary": "This method failed its check, against internal photoemission from one group on 12 channels and photoemission from seven groups on silicon. Between channels, a change in the insulator's conduction edge over the channel's valence edge was 0.68 eV off (root mean square), where 0.5 was allowed and predicting no change gives 0.70. A change of insulator was 0.69 eV off for electrons, against 0.64, and 0.87 for holes, against 0.92. Without silica, both were about twice as far off as predicting no change. Against internal photoemission, the conduction edges of insulators other than silica lay 0.5 eV too low on silicon, on average, and 0.5 eV too high on germanium. Barriers for holes were 0.7 eV too high on average, and Al₂O₃'s and HfO₂'s on silicon 0.9 to 2.3 eV too high. Nine of the alloy channels weren't compared, SiGe among them. The channel's gap, which the barrier for electrons subtracts, is unchecked, as are the density, the permittivity and the bonds.", "properties": {}}, "caveats": ["By our own rule, a cell is partly crystallised if its cations' strongest Bragg peak is over half a perfect crystal's. Glassy ones have 0.15 to 0.4 of it, and some lie between.", "The hybrid's gaps of these glasses can miss those of real films by about 2 eV either way. Silica's is 9.9 eV against a measured 8.9 (Afanas'ev and Stesmans, 2000)."], "quench_ps": 13.8, "partly_crystallised": false, "density_g_cm3": 7.784, "optical_permittivity_zz": 4.026, "gap_ev": {"r2scan": 4.01, "hse06": 5.073, "dielectric_dependent_pbe0": 5.827, "dielectric_dependent_pbe0_with_vibrations": 5.684}, "cations": {"Hf": {"anions_around": 6.417, "median_bond_angstrom": 2.116}, "Ta": {"anions_around": 5.667, "median_bond_angstrom": 1.953}}, "largest_force_left_ev_angstrom": 0.05, "structure_from_learned_potential": {"lattice_angstrom": [[11.145, 0.0, 0.0], [0.0, 11.145, 0.0], [0.0, 0.0, 11.145]], "sites_fractional": [["O", 0.6373, 0.4577, 0.9626], ["Ta", 0.8844, 0.4727, 0.105], ["O", 0.8721, 0.1864, 0.3963], ["O", 0.1319, 0.6095, 0.488], ["Ta", 0.112, 0.0228, 0.2294], ["O", 0.7739, 0.3179, 0.6842], ["O", 0.0642, 0.1361, 0.1198], ["Ta", 0.8701, 0.3768, 0.5291], ["O", 0.5073, 0.9356, 0.4206], ["O", 0.9848, 0.1821, 0.8656], ["Hf", 0.9074, 0.8821, 0.8845], ["O", 0.0604, 0.8124, 0.9346], ["O", 0.8532, 0.722, 0.7969], ["O", 0.0584, 0.708, 0.6906], ["O", 0.5071, 0.5417, 0.182], ["Hf", 0.7191, 0.635, 0.6658], ["Hf", 0.7244, 0.9534, 0.1055], ["Ta", 0.727, 0.362, 0.8573], ["O", 0.1102, 0.0971, 0.3843], ["Ta", 0.3133, 0.154, 0.5795], ["O", 0.6758, 0.6532, 0.3703], ["O", 0.3086, 0.9896, 0.5656], ["O", 0.368, 0.1752, 0.4048], ["Hf", 0.546, 0.136, 0.9033], ["O", 0.0588, 0.4183, 0.7694], ["O", 0.7612, 0.7841, 0.5703], ["O", 0.7321, 0.2094, 0.9405], ["O", 0.3598, 0.5306, 0.7371], ["O", 0.8671, 0.5306, 0.5984], ["O", 0.4008, 0.3365, 0.2371], ["O", 0.2056, 0.1744, 0.7189], ["O", 0.7159, 0.3399, 0.4608], ["Hf", 0.9005, 0.1885, 0.0369], ["O", 0.5523, 0.0077, 0.1763], ["O", 0.5652, 0.9041, 0.6722], ["O", 0.3583, 0.5261, 0.4524], ["O", 0.0324, 0.5292, 0.1609], ["O", 0.5808, 0.283, 0.7877], ["O", 0.7953, 0.9536, 0.4357], ["O", 0.2908, 0.7695, 0.6461], ["Ta", 0.147, 0.7626, 0.5604], ["Hf", 0.6015, 0.6856, 0.207], ["Hf", 0.9881, 0.5867, 0.8003], ["O", 0.4826, 0.3639, 0.5184], ["O", 0.4367, 0.0081, 0.8541], ["O", 0.0497, 0.8859, 0.4987], ["Ta", 0.3242, 0.6003, 0.9067], ["O", 0.7801, 0.949, 0.7697], ["Ta", 0.3263, 0.365, 0.3931], ["Ta", 0.0612, 0.2563, 0.7401], ["O", 0.758, 0.5799, 0.1303], ["O", 0.9027, 0.0389, 0.6088], ["O", 0.6682, 0.1212, 0.5872], ["O", 0.6497, 0.3459, 0.1909], ["O", 0.2844, 0.7971, 0.4199], ["O", 0.1437, 0.8618, 0.158], ["O", 0.6111, 0.4796, 0.6519], ["Ta", 0.4509, 0.5297, 0.597], ["Hf", 0.1037, 0.6937, 0.0593], ["O", 0.8813, 0.3203, 0.1833], ["O", 0.2404, 0.3068, 0.5299], ["O", 0.5212, 0.6813, 0.5777], ["Hf", 0.4283, 0.8498, 0.5626], ["O", 0.6341, 0.9828, 0.9542], ["O", 0.1518, 0.5903, 0.9015], ["O", 0.282, 0.6887, 0.0565], ["O", 0.951, 0.4332, 0.3936], ["Hf", 0.5338, 0.8558, 0.8614], ["O", 0.8133, 0.8064, 0.0114], ["O", 0.7983, 0.5189, 0.8107], ["O", 0.878, 0.0135, 0.0069], ["O", 0.3935, 0.4705, 0.9856], ["O", 0.727, 0.8294, 0.2336], ["O", 0.7743, 0.1188, 0.1751], ["Ta", 0.4653, 0.0482, 0.3095], ["O", 0.1805, 0.6609, 0.2541], ["Ta", 0.7343, 0.2389, 0.2923], ["O", 0.9633, 0.9621, 0.28], ["Ta", 0.0697, 0.5527, 0.3425], ["O", 0.8825, 0.3711, 0.9644], ["O", 0.9344, 0.6, 0.9795], ["O", 0.4489, 0.7766, 0.2349], ["O", 0.1842, 0.4179, 0.3238], ["O", 0.3983, 0.7422, 0.8629], ["Ta", 0.7377, 0.9644, 0.6114], ["Ta", 0.4983, 0.3904, 0.1097], ["Ta", 0.2878, 0.7956, 0.2527], ["Hf", 0.804, 0.7698, 0.385], ["O", 0.6284, 0.6985, 0.8047], ["Hf", 0.7373, 0.653, 0.9467], ["O", 0.4592, 0.1792, 0.6465], ["O", 0.5977, 0.7483, 0.0272], ["O", 0.9459, 0.6741, 0.3403], ["O", 0.4806, 0.2352, 0.0268], ["O", 0.9875, 0.2656, 0.5897], ["Ta", 0.6075, 0.279, 0.6102], ["O", 0.5987, 0.1608, 0.3461], ["Ta", 0.9529, 0.0399, 0.4466], ["O", 0.3002, 0.9848, 0.2556]]}, "structure_after_r2scan": {"lattice_angstrom": [[11.311, 0.2, 0.045], [0.2, 11.065, 0.041], [0.045, 0.041, 11.089]], "sites_fractional": [["O", 0.6397, 0.4578, 0.9634], ["Ta", 0.8881, 0.4719, 0.1102], ["O", 0.8688, 0.1911, 0.4033], ["O", 0.1351, 0.608, 0.4888], ["Ta", 0.1136, 0.027, 0.2305], ["O", 0.7767, 0.3149, 0.6808], ["O", 0.0626, 0.1389, 0.1185], ["Ta", 0.8681, 0.3653, 0.5205], ["O", 0.507, 0.9299, 0.4186], ["O", 0.9866, 0.1811, 0.8645], ["Hf", 0.9072, 0.8828, 0.879], ["O", 0.0549, 0.8054, 0.9364], ["O", 0.857, 0.7204, 0.7931], ["O", 0.0643, 0.7053, 0.6936], ["O", 0.5122, 0.5421, 0.1739], ["Hf", 0.721, 0.6296, 0.6619], ["Hf", 0.7178, 0.9563, 0.0953], ["Ta", 0.7328, 0.3622, 0.8597], ["O", 0.1055, 0.1012, 0.3851], ["Ta", 0.3271, 0.1656, 0.5933], ["O", 0.6742, 0.6549, 0.368], ["O", 0.3153, 0.0032, 0.5694], ["O", 0.3739, 0.1776, 0.4111], ["Hf", 0.5278, 0.1358, 0.8815], ["O", 0.0562, 0.4182, 0.7664], ["O", 0.7538, 0.7826, 0.5668], ["O", 0.7403, 0.2123, 0.9424], ["O", 0.3561, 0.5328, 0.7324], ["O", 0.8555, 0.5229, 0.5842], ["O", 0.4041, 0.3357, 0.2346], ["O", 0.213, 0.1781, 0.7261], ["O", 0.7106, 0.3405, 0.4586], ["Hf", 0.8992, 0.1869, 0.0377], ["O", 0.5485, 0.0076, 0.1739], ["O", 0.56, 0.9071, 0.675], ["O", 0.3677, 0.5257, 0.4439], ["O", 0.0345, 0.5272, 0.1646], ["O", 0.5883, 0.2966, 0.7897], ["O", 0.7993, 0.9538, 0.4344], ["O", 0.2887, 0.7795, 0.6497], ["Ta", 0.1508, 0.762, 0.5631], ["Hf", 0.6004, 0.6861, 0.2054], ["Hf", 0.9933, 0.5879, 0.808], ["O", 0.4776, 0.3548, 0.5315], ["O", 0.422, 0.0022, 0.8631], ["O", 0.055, 0.8911, 0.5068], ["Ta", 0.3224, 0.6007, 0.9046], ["O", 0.7737, 0.9459, 0.7686], ["Ta", 0.3292, 0.3657, 0.3922], ["Ta", 0.0635, 0.2552, 0.7402], ["O", 0.7576, 0.5791, 0.1298], ["O", 0.8958, 0.0338, 0.61], ["O", 0.6637, 0.1203, 0.5855], ["O", 0.6451, 0.3372, 0.1893], ["O", 0.2813, 0.7974, 0.4207], ["O", 0.1457, 0.8643, 0.1581], ["O", 0.6103, 0.483, 0.6449], ["Ta", 0.4504, 0.5318, 0.5946], ["Hf", 0.1048, 0.6903, 0.0645], ["O", 0.8735, 0.3185, 0.1875], ["O", 0.246, 0.3134, 0.5355], ["O", 0.5139, 0.6846, 0.5753], ["Hf", 0.4278, 0.855, 0.5668], ["O", 0.6278, 0.9935, 0.9431], ["O", 0.1521, 0.5837, 0.9078], ["O", 0.2798, 0.6893, 0.055], ["O", 0.9573, 0.4299, 0.3923], ["Hf", 0.5306, 0.8539, 0.8657], ["O", 0.8082, 0.8101, 0.0026], ["O", 0.8031, 0.5178, 0.8089], ["O", 0.8758, 0.0125, 0.0032], ["O", 0.3955, 0.4713, 0.9816], ["O", 0.7258, 0.8309, 0.2271], ["O", 0.7745, 0.1124, 0.1773], ["Ta", 0.4631, 0.0471, 0.3094], ["O", 0.1787, 0.661, 0.2553], ["Ta", 0.7293, 0.2323, 0.2938], ["O", 0.9688, 0.9642, 0.283], ["Ta", 0.0703, 0.5519, 0.3457], ["O", 0.889, 0.3728, 0.9687], ["O", 0.9332, 0.6005, 0.9836], ["O", 0.4452, 0.775, 0.2326], ["O", 0.1882, 0.4165, 0.324], ["O", 0.4027, 0.737, 0.8617], ["Ta", 0.736, 0.9608, 0.6099], ["Ta", 0.5009, 0.3887, 0.1052], ["Ta", 0.2854, 0.7946, 0.2527], ["Hf", 0.7986, 0.771, 0.3799], ["O", 0.6336, 0.6997, 0.8035], ["Hf", 0.7414, 0.6545, 0.9441], ["O", 0.4662, 0.1752, 0.6807], ["O", 0.5994, 0.7571, 0.0263], ["O", 0.9442, 0.6752, 0.3426], ["O", 0.4812, 0.2382, 0.0139], ["O", 0.9903, 0.2571, 0.5897], ["Ta", 0.6123, 0.281, 0.6154], ["O", 0.5974, 0.1532, 0.346], ["Ta", 0.9547, 0.0387, 0.4484], ["O", 0.2992, 0.9867, 0.257]]}, "run_times": ["r²SCAN and HSE06 on the channel's crystal in our DFT code (8 atoms): 26 s on 16 vCPUs (Intel Xeon).", "melt, quench and vibrations of the glass with PET-MAD, 6 runs (99 atoms): 2,014 to 2,420 s each on 4 vCPUs (AMD EPYC).", "r²SCAN relaxation of the glass in our DFT code, 6 runs (99 atoms): 110 to 450 s each on 16 vCPUs (AMD EPYC, Intel Xeon).", "levels of the glass in our DFT code, once with HSE06 and twice with dielectric-dependent PBE0, 6 runs (99 atoms): 310 to 580 s each on 16 vCPUs (AMD EPYC, Intel Xeon).", "melt and quench of the insulator on the channel with PET-MAD, 10 runs (213 atoms): 583 to 1,486 s each on 16 vCPUs (AMD EPYC, Intel Xeon).", "r²SCAN relaxation of the stack in our DFT code, 10 runs (213 atoms): 142 to 444 s each on 16 vCPUs (AMD EPYC, Intel Xeon)."]}